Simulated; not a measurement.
{"formula": "La3Ir2In3", "space_group": "P-62m", "property": "plasma frequency and Fermi velocity", "method": {"name": "r²SCAN", "program": "The DFT code and BoltzTraP2 26.3.1", "known_error": "In our tests on 28 metals, its plasma frequencies missed the measured ones by 13% in the median and were mostly too high, most of all in the magnets Fe and FeSn, at 1.7 and 2.6 times the measured."}, "notes": ["BoltzTraP2 interpolated the bands from 561 irreducible k-points. The sums over the Fermi surface are at 300 K, without spin–orbit coupling. The plasma frequency is Drude's, unscreened. All electrons are taken to have one mean free path λ, which isn't calculated. Correlations that make electrons heavier are left out."], "values": {"plasma_frequency_eV": 3.56, "rms_fermi_velocity_1e5_m_per_s": 4.18, "resistivity_times_mean_free_path_1e-16_ohm_m2": 17.7, "lowest_plasma_frequency_eV": 2.99, "highest_plasma_frequency_eV": 4.48, "resistivity_times_mean_free_path_along_best_axis_1e-16_ohm_m2": 10.6, "resistivity_times_mean_free_path_along_worst_axis_1e-16_ohm_m2": 26.6}, "structure": {"cell": {"a": 7.711, "c": 4}, "sites": [["La", "3f", 0.419, 0, 0], ["Ir", "2d", "1/3", "2/3", 0.5], ["In", "3g", 0.7644, 0, 0.5]], "relaxed_in": "r²SCAN", "starting_structure": "a calculated one from the Alexandria database"}, "ground_state": {"method": "r²SCAN", "program": "dft", "energy_above_hull_meV_per_atom": 75, "magnetic_order": "none"}, "notes_on_the_results": {"notes": ["The plasma frequency is 2.99 eV in the ab plane and 4.48 along c, with a root mean square of 3.56. On their own k-mesh, these sums have 0.71 states per eV and atom at the Fermi level.", "The resistivity times λ is 26.6 × 10⁻¹⁶ Ω m² in the ab plane and 10.6 along c, with a harmonic mean of 17.7."]}, "run_times": {"this_property": ["r²SCAN single point with band energies, 2 runs (8 atoms, 250 k-points): 26 s (bands at 49 k-points) and 31 s (bands at 108 k-points) on 4 vCPUs (AMD EPYC).", "r²SCAN single point with band energies, 5 runs (8 atoms, 250 k-points): from 16 s (bands at 228 k-points) to 31 s (bands at 320 k-points) on 16 vCPUs (AMD EPYC), summing to 2.0 min.", "BoltzTraP2, band interpolation and Boltzmann transport, 4 runs (8 atoms): from 4 s (7 bands, 49 irreducible k-points) to 6 s (6 bands, 561 irreducible k-points) on 4 vCPUs (Intel Xeon), summing to 21 s.", "Together these used 37 vCPU-minutes."]}}